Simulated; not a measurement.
{"formula": "Sc2TeSe2", "space_group": "Immm", "property": "core-level shift in X-ray photoemission", "of": {"line": "Sc 2p", "reference": "scandium, in space group 194"}, "method": {"name": "r²SCAN without spin–orbit coupling, with a core electron taken out of one atom in a supercell of 40 atoms, and the valence electrons relaxed (ΔSCF). Our own script subtracts the reference crystal's result", "program": "VASP 6.6.1, with our DFT code and pydefect 0.10.1 for a charged supercell's images", "known_error": "In our tests on 31 lines of mostly covalent crystals with a gap and no oxygen or halogen, it missed the measured shifts by 0.3 eV on average, usually too high, and by about 0.9 in diamond, AlN and ZnS, while in ionic oxides most shifts were about 1 eV too high."}, "notes": ["The hole leaves the supercell charged. The screening part includes a correction of +0.20 eV for its periodic images, with the electrons' permittivity of 8.8 to 10.9 that our DFT code gives in r²SCAN.", "Counted from the valence band's top, as the known error's measurements of such crystals are too, a shift tells as much of that top as of the atom's charge. Counted from the Fermi level, as most spectra are, the line would lie higher by up to that top's real distance from the conduction band. The top is r²SCAN's, whose error differs between kinds of state, so a small shift between two crystals with unlike tops may be the functional's.", "If the valence band's top is mainly of the p states of Te, spin–orbit coupling would raise it, and the shift with it, by tenths of an eV.", "A positive shift is a higher binding energy than the reference's. The initial-state part is from the level's depth in the ground state, and the screening part is positive where the hole is screened less well than in the reference. Satellites, vibrations and surfaces are left out.", "The level's depth is from the crystal's own cell, and the screening part from two runs of the supercell with the same settings, with the hole and without. There the hole's atom is a species of its own, and the others may have softer PAW files.", "The reference was calculated at its measured structure.", "The remaining notes are on the crystal's structure and ground state.", "Without spin–orbit coupling, a narrow gap in r²SCAN+rVV10 of a compound of Sb, Te, Hg or Tl can be too wide as well as too narrow.", "With spin–orbit coupling a gap in r²SCAN+rVV10 is usually too narrow, so it needn't be nearer the real one than the gap without."], "structure": {"cell": {"a": 3.96, "b": 5.354, "c": 12.522}, "sites": [["Sc", "4i", 0, 0, 0.1687], ["Te", "2b", 0, 0.5, 0.5], ["Se", "4j", 0.5, 0, 0.3142]], "relaxed_in": "r²SCAN+rVV10", "starting_structure": "a calculated one, made by putting other elements into a structure from the Materials Project or the Crystallography Open Database and relaxing it with the learned potential PET-OMat"}, "values": {"binding_energy_from_the_valence_band_top_eV": 399.8, "binding_energy_shift_eV": 1.5, "initial_state_part_eV": 0.64, "screening_part_eV": 0.86, "counted_from": "the valence band's top", "reference_counted_from": "the Fermi level"}, "ground_state": {"method": "r²SCAN+rVV10", "program": "our DFT code", "energy_above_hull_meV_per_atom": 33, "magnetic_order": "none"}, "run_times": {"this_property": ["Our DFT code, r²SCAN DFPT permittivity and Born charges with their ground state (5 atoms, 240 k-points, further k-points of its own for the field's response): 23 s on 16 vCPUs (AMD EPYC).", "pydefect, image-charge correction: 2 s on 4 vCPUs (AMD EPYC).", "Its runs, timed or not, include those on its reference."]}}